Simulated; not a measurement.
{"formula": "SrLaPdGe2", "space_group": "C2/m", "property": "relaxed structure and formation energy", "method": {"name": "r²SCAN", "program": "dft", "known_error": "On alloys and other crystals with few anions or none in our tests, it missed measured formation enthalpies by 0.05 eV per atom and volumes by 1.5% on average. Its competing phases and elements may have used any of our builds. Put on one zero, their energies agreed within 0.13 meV per atom in nine of ten, but about one magnetic run in fifty ended in another state."}, "notes": ["The hull is built from a list of measured and predicted phases of these elements, in the same method. Most of those were relaxed by a learned potential and then loosely by DFT, which in a few left the potential's cell as it was.", "In our tests the cohesive energies of 22 transition metals missed by 0.4 eV per atom on average, and a compound carries its elements' errors in proportion.", "The states at the Fermi level are averaged over about 0.1 eV.", "A label such as Ge1 counts that element's sites, in the structure's order.", "Our list of phases has no other structure of this formula, so none was compared."], "caution": "Some of these results are doubtful; see the notes after them.", "values": {"formation_energy_eV_per_atom": -0.88, "energy_above_hull_meV_per_atom": 20, "cohesive_energy_eV_per_atom": 4.4, "band_gap_eV": 0.0, "states_at_fermi_level_per_eV_per_atom": 0.54, "unenhanced_sommerfeld_coefficient_mJ_per_K2_per_mol_of_atoms": 1.27, "density_g_per_cm3": 6.37, "volume_Å3_per_atom": 24.93, "magnetic_order": "none", "dimensions_of_bonding": 3, "is_polar": false, "nearest_neighbours_Å": {"Ge–Ge": 2.47, "Pd–Ge": 2.58, "La–Ge": 3.2, "Sr–Ge": 3.2}, "neighbours": {"Sr": "6 Ge at 3.20 to 3.31 Å, 2 Pd at 3.22 Å and 3 Sr (1 at 3.83 and 2 at 3.85 Å)", "La": "7 Ge at 3.20 to 3.43 Å and 4 Pd (1 at 3.24 and 3 at 3.26 Å)", "Pd": "3 Ge (2 at 2.58 and 1 at 2.62 Å), 2 Sr at 3.22 Å and 4 La (1 at 3.24 and 3 at 3.26 Å)", "Ge1": "1 Ge at 2.47 Å, 2 Pd at 2.58 Å, 5 La (1 at 3.20, 2 at 3.22 and 2 at 3.43 Å) and 1 Sr at 3.21 Å", "Ge2": "1 Pd at 2.62 Å, 1 Ge at 2.65 Å (Pd–Ge–Ge 113°), 5 Sr (2 at 3.20, 2 at 3.27 and 1 at 3.31 Å) and 2 La at 3.31 Å"}, "shortest_distances_of_other_pairs_Å": {"Sr–La": 3.88}, "lowest_mixture_of_other_formulas": [{"formula": "LaPdGe", "space_group": "Pnma", "share_of_atoms": 0.6, "formation_energy_eV_per_atom": -1.019, "structure_is_by_analogy": true}, {"formula": "SrGe", "space_group": "Cmcm", "share_of_atoms": 0.4, "formation_energy_eV_per_atom": -0.721, "structure_is_from": "the Materials Project"}], "energy_above_that_mixture_meV_per_atom": 20}, "structure": {"cell": {"a": 11.154, "b": 4.499, "c": 11.496, "beta": 120.18}, "sites": [["Sr", "4i", 0.1985, 0, 0.1035], ["La", "4i", 0.0543, 0, 0.3479], ["Pd", "4i", 0.2475, 0, 0.675], ["Ge", "4i", 0.3728, 0, 0.426], ["Ge", "4i", 0.501, 0, 0.1158]], "relaxed_in": "r²SCAN", "before_relaxation": {"source": "a calculated one from the Open Quantum Materials Database", "space_group": "C2/m", "cell": {"a": 11.009, "b": 4.599, "c": 11.097, "beta": 118.49}, "sites": [["Sr", "4i", 0.1908, 0, 0.1098], ["La", "4i", 0.0193, 0, 0.3314], ["Pd", "4i", 0.2638, 0, 0.6483], ["Ge", "4i", 0.3633, 0, 0.4455], ["Ge", "4i", 0.4921, 0, 0.1185]]}}, "notes_on_the_results": {"notes": ["DFT reaches this structure both by itself and after a learned potential has taken the relaxation's first steps. No distortion of lower symmetry was looked for, except any that an order of spins or orbitals brings, so the crystal may be unstable against one.", "The crystal's relaxation moved far from the starting structure.", "The formation energy is relative to fcc Sr (ferromagnetic in r²SCAN, unlike the real metal; the moments lower that metal by about 8 meV per Sr atom), double hcp La, fcc Pd (ferromagnetic in r²SCAN, unlike the real metal; the moments lower that metal by about 10 meV per Pd atom) and diamond Ge.", "No lower state came from starting with parallel spins."]}, "run_times": {"relaxation_and_ground_state": ["The learned potential PET-MAD, first guess at the structure, which DFT may not use (10 atoms): 13 s on 4 vCPUs (AMD EPYC).", "r²SCAN single point, 3 runs (10 atoms): from 14 s to 21 s (both of those: 40 k-points, spin-polarised) on 4 vCPUs (AMD EPYC), summing to 49 s.", "r²SCAN single point, 3 runs (10 atoms): from 9 s (128 k-points, spin-polarised, light settings) to 16 s (450 k-points) on 16 vCPUs (AMD EPYC), summing to 34 s.", "r²SCAN relaxation, 2 runs (10 atoms): 13 s (64 k-points, 7 steps) and 17 s (196 k-points, 5 steps) on 16 vCPUs (AMD EPYC).", "r²SCAN single point with band energies (10 atoms, 240 k-points, bands at 278 k-points): 28 s on 16 vCPUs (AMD EPYC).", "Together these used 29 vCPU-minutes."]}}